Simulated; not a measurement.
{"formula": "MgZr5Al3", "space_group": "P6_3/mcm", "property": "optical response and colour of a metal", "method": {"name": "r²SCAN", "program": "dft", "known_error": "In our tests on 21 metals, its reflectance near 633 nm missed the measured one by 4 percentage points in the median, but by 19 to 28 in copper, TiN and AuAl₂, and in an earlier test by 38 in VN."}, "notes": ["The spectrum is that of independent particles, without local fields or spin–orbit coupling. The free electrons' damping isn't calculated, but taken as 0.1 eV. The transitions between bands are smeared by 0.1 eV, and their lifetimes, which would smooth peaks and dips, are left out.", "A reflectance is a flat surface's at normal incidence, and the colour is that of its mirror reflection in daylight. They and ε are means over polarisations. The film is free-standing and has that mean ε, and the sunlight is AM1.5G. The sphere is far smaller than the wavelength, and a value for a range is a mean over photon energy.", "The lowest plasmon is taken as the first energy at which ε₁ rises through zero with an ε₂ under 2, or under 5 if that zero is sharp. The strongest peak of energy loss can lie far higher. Over 8 eV ε₁ often grazes zero, so the plasmon can be many eV wide, and another zero could have counted. Its energy hasn't been tested against measurement."], "structure": {"cell": {"a": 8.473, "c": 5.863}, "sites": [["Mg", "2b", 0, 0, 0], ["Zr", "4d", "1/3", "2/3", 0], ["Zr", "6g", 0.3179, 0, 0.25], ["Al", "6g", 0.6501, 0, 0.25]], "relaxed_in": "r²SCAN", "starting_structure": "a calculated one from the Alexandria database"}, "values": {"unscreened_plasma_energy_of_free_electrons_eV": 3.1, "least_unscreened_plasma_energy_over_polarisations_eV": 2.26, "polarisation_of_plasmon_and_onset": "along c", "lowest_plasmon_eV": 15.41, "interband_onset_eV": null, "reflectance_percent": {"450 nm": 52, "550 nm": 54, "633 nm": 50, "650 nm": 50}, "permittivity_at_633_nm": {"ε1": 7.4, "ε2": 21}, "interband_ε2": {"0.5 eV": 28, "0.75 eV": 31, "1 eV": 28, "1.25 eV": 28, "1.5 eV": 20, "2 eV": 22, "3 eV": 17, "5 eV": 8.5}, "colour_CIELAB": {"L*": 78, "a*": -3, "b*": 1, "C*": 3}, "sunlight_absorbed_by_an_opaque_piece_percent": 46, "daylight_through_a_10_nm_film_percent": 20, "width_of_hyperbolic_range_eV": 0.0, "absorption_of_a_small_sphere_in_water_um2_per_um3": {"400 to 700 nm": 12, "700 to 1350 nm": 5.3}, "mean_interband_ε2_from_800_to_2500_nm": 27}, "ground_state": {"method": "r²SCAN", "program": "dft", "energy_above_hull_meV_per_atom": 16, "magnetic_order": "none"}, "notes_on_the_results": {"notes": ["The free electrons' plasma energy is 3.10 eV (2.3 across c and 4.3 along c). The plasmon is given for light polarised along c, where the crystal conducts best. That polarisation's ε₁ first rises through zero at 1.03 eV, but with an ε₂ of 19 that is too damped to count as a plasmon. The lowest zero that is sharp, or has little loss, is the plasmon at 15.41 eV.", "Up to 8 eV, the mean ε₂ of the transitions between bands has a local peak of 7.4 at 7.7 eV. For light polarised along c, the ε₂ of the transitions between bands is already over 1 at 0.3 eV, the lowest energy that is looked at, so no onset is given. A clear window, in which it stays under 1 just above the plasmon, is looked for only where the plasmon lies under 5 eV.", "At 633 nm, depending on the polarisation, it reflects 54% across c and 44% along c, a contrast of 10 points.", "The absorption of a small sphere of it in water has no strong, clear peak between 0.5 and 5 eV, but rises to 62 μm² per μm³ by 5 eV. The sphere's plasmon needs ε₁ near −3.5 and a small ε₂.", "From 2.27 eV to 3.07 eV, ε₁ is negative for one polarisation and positive for another, and that is the widest of several such stretches. But to count as hyperbolic it has to be larger in size than ε₂ in both, and no such range is 0.05 eV wide. Within that stretch it comes nearest at 2.88 eV, where ε is −1.6 + 18i across c and 1.7 + 19i along c."]}, "run_times": {"this_property": ["r²SCAN single point with independent-particle optics (18 atoms, 200 k-points, 235 bands, k·p interpolation between the k-points): 2.7 min on 4 vCPUs (AMD EPYC)."]}}